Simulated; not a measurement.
{"formula": "C14H12CoN8", "space_group": "P-1", "property": "electric field gradients and quadrupole couplings", "method": {"name": "r²SCAN+rVV10", "program": "dft", "known_error": "In our tests on 74 crystals, none a known magnet or with a U, 83 quadrupole couplings lay typically 10% from the measured ones, but small ones can be far off, and in four salts with nearly degenerate d orbitals Fe's Mössbauer splittings were mostly 1.6 to 3 times too large."}, "notes": ["The gradients are for atoms at rest. Vzz is the tensor's principal value of largest size. A coupling is the size of eQVzz/h, for the isotope's tabulated quadrupole moment Q (Stone, IAEA, INDC(NDS)-0833, 2021). A site's number counts its element's sites in the structure's order.", "The gradients are those of the magnetic state, whose order, uneven filling of the orbitals or slight distortion can give a site a gradient or an asymmetry that the structure's symmetry forbids. Where it makes a site's atoms differ, the largest is given. An NQR line leaves out the hyperfine field of that order, which would split it.", "Our tests had no ²H, and no ¹⁴N in a molecule. Where water or a CH₃, NH₃ or NH₄ group turns, a measured coupling is an average, and can be far smaller.", "The remaining notes are on the crystal's structure and ground state.", "r²SCAN makes azides too stable beside N₂. So an azide can seem stable though the real one would release energy by giving off N₂.", "Without a U, the gap in r²SCAN+rVV10 of a compound with moments on an open d shell can be several times too narrow.", "r²SCAN+rVV10 can choose the wrong magnetic order, or give one to a crystal that really has none."], "caution": "Some of these results are doubtful; see the notes after them.", "values": {"sites": {"Co": {"Vzz_1e21_V_per_m2": -10.3, "asymmetry": 0.3, "Vzz_axis": "towards a neighbouring N", "isotope": "59Co", "quadrupole_coupling_size_MHz": 105, "highest_NQR_line_MHz": 22.3}, "C1": {"Vzz_1e21_V_per_m2": 0.77, "asymmetry": 0.78}, "C2": {"Vzz_1e21_V_per_m2": 0.8, "asymmetry": 0.58}, "C3": {"Vzz_1e21_V_per_m2": 3.26, "asymmetry": 0.67}, "C4": {"Vzz_1e21_V_per_m2": 2.96, "asymmetry": 0.33}, "C5": {"Vzz_1e21_V_per_m2": 2.57, "asymmetry": 0.44}, "C6": {"Vzz_1e21_V_per_m2": 3.17, "asymmetry": 0.59}, "C7": {"Vzz_1e21_V_per_m2": 2.81, "asymmetry": 0.25}, "C8": {"Vzz_1e21_V_per_m2": 2.72, "asymmetry": 0.16}, "C9": {"Vzz_1e21_V_per_m2": 4.08, "asymmetry": 0.16}, "C10": {"Vzz_1e21_V_per_m2": -2.35, "asymmetry": 0.85}, "C11": {"Vzz_1e21_V_per_m2": 2.67, "asymmetry": 0.15}, "C12": {"Vzz_1e21_V_per_m2": -2.16, "asymmetry": 0.97}, "C13": {"Vzz_1e21_V_per_m2": 2.81, "asymmetry": 0.26}, "C14": {"Vzz_1e21_V_per_m2": 3.99, "asymmetry": 0.16}, "N1": {"Vzz_1e21_V_per_m2": 6.12, "asymmetry": 0.11, "isotope": "14N", "quadrupole_coupling_size_MHz": 3.02, "highest_NQR_line_MHz": 2.35}, "N2": {"Vzz_1e21_V_per_m2": -1.17, "asymmetry": 0.23, "isotope": "14N", "quadrupole_coupling_size_MHz": 0.578, "highest_NQR_line_MHz": 0.467}, "N3": {"Vzz_1e21_V_per_m2": 7.01, "asymmetry": 0.1, "isotope": "14N", "quadrupole_coupling_size_MHz": 3.46, "highest_NQR_line_MHz": 2.69}, "N4": {"Vzz_1e21_V_per_m2": -0.67, "asymmetry": 0.06, "isotope": "14N", "quadrupole_coupling_size_MHz": 0.332, "highest_NQR_line_MHz": 0.254}, "N5": {"Vzz_1e21_V_per_m2": 1.65, "asymmetry": 0.4, "isotope": "14N", "quadrupole_coupling_size_MHz": 0.817, "highest_NQR_line_MHz": 0.693}, "N6": {"Vzz_1e21_V_per_m2": -1.42, "asymmetry": 0.72, "isotope": "14N", "quadrupole_coupling_size_MHz": 0.702, "highest_NQR_line_MHz": 0.652}, "N7": {"Vzz_1e21_V_per_m2": -5.57, "asymmetry": 0.18, "isotope": "14N", "quadrupole_coupling_size_MHz": 2.75, "highest_NQR_line_MHz": 2.19}, "N8": {"Vzz_1e21_V_per_m2": -6.47, "asymmetry": 0.06, "isotope": "14N", "quadrupole_coupling_size_MHz": 3.2, "highest_NQR_line_MHz": 2.45}, "H1": {"Vzz_1e21_V_per_m2": 2.85, "asymmetry": 0.03, "isotope": "2H", "quadrupole_coupling_size_MHz": 0.197, "highest_NQR_line_MHz": 0.149}, "H2": {"Vzz_1e21_V_per_m2": 2.84, "asymmetry": 0.03, "isotope": "2H", "quadrupole_coupling_size_MHz": 0.196, "highest_NQR_line_MHz": 0.149}, "H3": {"Vzz_1e21_V_per_m2": 2.76, "asymmetry": 0.01, "isotope": "2H", "quadrupole_coupling_size_MHz": 0.19, "highest_NQR_line_MHz": 0.143}, "H4": {"Vzz_1e21_V_per_m2": 2.79, "asymmetry": 0.04, "isotope": "2H", "quadrupole_coupling_size_MHz": 0.193, "highest_NQR_line_MHz": 0.147}, "H5": {"Vzz_1e21_V_per_m2": 2.8, "asymmetry": 0.03, "isotope": "2H", "quadrupole_coupling_size_MHz": 0.194, "highest_NQR_line_MHz": 0.147}, "H6": {"Vzz_1e21_V_per_m2": 2.8, "asymmetry": 0.04, "isotope": "2H", "quadrupole_coupling_size_MHz": 0.194, "highest_NQR_line_MHz": 0.147}, "H7": {"Vzz_1e21_V_per_m2": 2.8, "asymmetry": 0.07, "isotope": "2H", "quadrupole_coupling_size_MHz": 0.193, "highest_NQR_line_MHz": 0.148}, "H8": {"Vzz_1e21_V_per_m2": 2.83, "asymmetry": 0.07, "isotope": "2H", "quadrupole_coupling_size_MHz": 0.196, "highest_NQR_line_MHz": 0.15}, "H9": {"Vzz_1e21_V_per_m2": 2.75, "asymmetry": 0.04, "isotope": "2H", "quadrupole_coupling_size_MHz": 0.19, "highest_NQR_line_MHz": 0.144}, "H10": {"Vzz_1e21_V_per_m2": 2.91, "asymmetry": 0.05, "isotope": "2H", "quadrupole_coupling_size_MHz": 0.201, "highest_NQR_line_MHz": 0.154}, "H11": {"Vzz_1e21_V_per_m2": 2.8, "asymmetry": 0.07, "isotope": "2H", "quadrupole_coupling_size_MHz": 0.194, "highest_NQR_line_MHz": 0.149}, "H12": {"Vzz_1e21_V_per_m2": 2.81, "asymmetry": 0.06, "isotope": "2H", "quadrupole_coupling_size_MHz": 0.194, "highest_NQR_line_MHz": 0.149}}}, "structure": {"cell": {"a": 9.368, "b": 9.346, "c": 9.542, "alpha": 60.45, "beta": 67.83, "gamma": 75.65}, "sites": [["Co", "2i", 0.1088, 0.3297, 0.075], ["C", "2i", 0.1197, 0.4058, 0.376], ["C", "2i", 0.1493, 0.1728, 0.8078], ["C", "2i", 0.2755, 0.3653, 0.2765], ["C", "2i", 0.2826, 0.8037, 0.1215], ["C", "2i", 0.2898, 0.7573, 0.0041], ["C", "2i", 0.3006, 0.1815, 0.82], ["C", "2i", 0.4073, 0.3664, 0.3124], ["C", "2i", 0.4202, 0.8098, 0.1483], ["C", "2i", 0.4214, 0.8652, 0.2607], ["C", "2i", 0.4281, 0.2868, 0.0663], ["C", "2i", 0.4345, 0.7137, 0.9057], ["C", "2i", 0.4355, 0.2376, 0.944], ["C", "2i", 0.4399, 0.1305, 0.7242], ["C", "2i", 0.4487, 0.6723, 0.778], ["N", "2i", 0.0281, 0.1093, 0.224], ["N", "2i", 0.098, 0.9234, 0.677], ["N", "2i", 0.0933, 0.5344, 0.851], ["N", "2i", 0.177, 0.5528, 0.7121], ["N", "2i", 0.2179, 0.9634, 0.5797], ["N", "2i", 0.2565, 0.5663, 0.5814], ["N", "2i", 0.286, 0.328, 0.1544], ["N", "2i", 0.2994, 0.234, 0.9273], ["H", "2i", 0.0619, 0.5116, 0.2927], ["H", "2i", 0.0653, 0.2698, 0.8287], ["H", "2i", 0.0474, 0.3021, 0.4416], ["H", "2i", 0.1299, 0.4364, 0.4678], ["H", "2i", 0.1022, 0.055, 0.9058], ["H", "2i", 0.1633, 0.1796, 0.6862], ["H", "2i", 0.1733, 0.8424, 0.1932], ["H", "2i", 0.186, 0.7552, 0.9801], ["H", "2i", 0.3139, 0.9053, 0.3333], ["H", "2i", 0.3462, 0.6739, 0.7508], ["H", "2i", 0.3931, 0.3998, 0.411], ["H", "2i", 0.4351, 0.0867, 0.64]], "relaxed_in": "r²SCAN+rVV10", "starting_structure": "a measured one from the Crystallography Open Database"}, "ground_state": {"method": "r²SCAN+rVV10", "program": "dft", "energy_above_hull_meV_per_atom": 241, "magnetic_order": "ferromagnetic", "kind_of_order_is_decided_in_this_method": false}, "notes_on_the_results": {"notes": ["By Löwdin's projections, Co's d orbitals hold 7.31 electrons, and dxy + dx²−y² − (dxz + dyz)/2 − dz² is −0.32, with z along the axis of Vzz. These counts move charge from anions to cations, so they compare only between sites with like neighbours, and to about 0.03 electron. A positive imbalance makes Vzz more positive, but uneven p orbitals, which aren't counted, often outweigh it.", "Where the asymmetry is near 1, Vzz's sign and axis say little.", "The remaining notes are on the crystal's structure and ground state.", "Its volume ends 6% smaller than in the measured structure from which it began. The calculation leaves out thermal and zero-point expansion.", "The magnetic order is undecided, since the lowest states are too close to rank with confidence."]}, "run_times": {"this_property": ["r²SCAN+rVV10 single point with electric field gradients (70 atoms, 4×4×4 k-mesh, spin-polarised): 98 s on 16 vCPUs (AMD EPYC).", "r²SCAN+rVV10 single point (70 atoms, 4×4×4 k-mesh, spin-polarised): 3.0 min on 16 vCPUs (AMD EPYC).", "Together these used 74 vCPU-minutes."]}}